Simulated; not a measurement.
{"formula": "BaMn2As2", "space_group": "I4/mmm", "property": "each d shell's own U and V, and the gap and moments with them", "method": {"name": "linear response for U and V, starting from the crystal as relaxed in r²SCAN", "program": "dft", "settings": {"element": "Mn"}, "run_in": "PBEsol+U+V", "as_run": ["The DFT code calculated U and V by linear response in PBEsol, in the ground state's magnetic order and with no atom moved, and repeated that until they were self-consistent."], "by_quantity": ["band gap, spin moment of Mn: PBEsol with its own U and V"], "in_general": "U, the repulsion within a d shell, and V, that with the ligands' p shells, come from their occupations' response to shifted levels, self-consistently in PBEsol, on the ground state's structure and magnetic order. A U belongs to its functional and orbitals, here the 2+ ions'. Gaps missed measured ones by 0.7 eV on average. A 3d oxide's valence top can be falsely O p, as in LiCoO₂. The DFT code calculates the states, their responses and each U and V. Our own scripts take means, gaps and orbitals' shares from its outputs, and the middle of any V that it gives only as a range.", "caveats": ["U and V are calculated, but the orbitals on which they act were chosen here partly for giving gaps nearer to some measured ones, perhaps including this crystal's."]}, "notes": ["The DFT code calculated U and V by linear response in PBEsol, in the ground state's magnetic order and with no atom moved, and repeated that until they were self-consistent."], "values": {"mean_U_by_linear_response_in_eV": 5.49, "mean_V_to_the_ligands_by_linear_response_in_eV": 0.27, "band_gap_by_PBEsol+U+V_in_eV": 0.64, "largest_moment_of_an_atom_by_PBEsol+U+V_in_μB": 4.27, "d_share_of_the_valence-band_top_by_PBEsol+U+V_in_%": 26}, "structure": {"cell": {"a": 4.162, "c": 13.491}, "sites": [["Ba", "2a", 0, 0, 0], ["Mn", "4d", 0, 0.5, 0.25], ["As", "4e", 0, 0, 0.3593]], "relaxed_in": "r²SCAN", "starting_structure": "a calculated one from the Materials Project"}, "notes_on_the_results": {"notes": ["U: Mn 5.49 eV. V: Mn–As 0.27 eV at 2.55 Å.", "Raising the d levels of one Mn atom drives electrons out of its shell at 0.138 per eV with the potential held, and at 0.0791 once the other electrons have responded. U is roughly the difference of those two rates' reciprocals.", "Occupations of the natural d orbitals, out of 1: Mn, 5.28 electrons, majority 0.98 × 5 and minority 0.08 × 4, 0.04.", "Band gap: U and V give 0.64 eV, the same U alone gives 0.59 eV, and plain PBEsol gives 0.14 eV.", "Moments within atomic spheres, with U and V, with the same U alone and with neither, in turn: Mn 4.27, 4.29 and 3.50 μB.", "Within 0.3 eV of the k-mesh's band edges, the valence band is 70% As p and 26% Mn d, and the conduction band 6% Mn d and 93% other orbitals. Here d is counted on the 2+ ions' orbitals, and the other orbitals are all the rest, such as s bands and the other cations' empty shells."]}, "run_times": {"this_calculation": ["PBEsol+U+V self-consistent Hubbard parameters by DFPT with ground states and bands (5 atoms, 3×3×3 k-mesh, 3×3×3 q-mesh, spin-polarised): 3.4 min on 4 vCPUs (AMD EPYC)."]}}